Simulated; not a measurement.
{"formula": "Y2CuSn4", "space_group": "Amm2", "property": "electric field gradients and quadrupole couplings", "method": {"name": "r²SCAN", "program": "dft", "known_error": "In our tests on 74 crystals, 83 quadrupole couplings of various elements lay typically 10% from the measured ones, and within 25% four times in five, though small ones can be far off."}, "notes": ["The gradients are for atoms at rest. Vzz is the tensor's principal value of largest size. A coupling is the size of eQVzz/h, for the isotope's tabulated quadrupole moment Q (Stone, IAEA, INDC(NDS)-0833, 2021). A site's number counts its element's sites in the structure's order.", "Spin–orbit coupling is left out, which can move the gradients at and beside Sn. In our tests it moved some heavy elements' by next to nothing, and Bi's in Bi₂Se₃ by over half.", "The remaining notes are on the crystal's structure and ground state.", "r²SCAN puts grey tin, the reference for Sn, about 0.1 eV per atom too far below white tin, the metal (against the real difference in Mehl et al., arXiv:2010.07168). So a metal's formation energy can be about 0.1 eV too high for each Sn atom, as our fit to measured intermetallics also finds, with a wide scatter. That changes its energy above the hull only where elemental Sn is a competing phase."], "caution": "Some of these results are doubtful; see the notes after them.", "values": {"sites": {"Y1": {"Vzz_1e21_V_per_m2": -2.07, "asymmetry": 0.8}, "Y2": {"Vzz_1e21_V_per_m2": 1.97, "asymmetry": 0.64}, "Cu": {"Vzz_1e21_V_per_m2": 0.12, "asymmetry": 0.25, "Vzz_axis": "along c (towards a neighbouring Sn)", "isotope": "63Cu", "quadrupole_coupling_size_MHz": 0.656, "highest_NQR_line_MHz": 0.332}, "Sn1": {"Vzz_1e21_V_per_m2": -18.8, "asymmetry": 0.56}, "Sn2": {"Vzz_1e21_V_per_m2": -5.91, "asymmetry": 0.75}, "Sn3": {"Vzz_1e21_V_per_m2": -17.8, "asymmetry": 0.83}, "Sn4": {"Vzz_1e21_V_per_m2": -18.7, "asymmetry": 0.67}}}, "structure": {"cell": {"a": 4.342, "b": 4.353, "c": 18.091}, "sites": [["Y", "2a", 0, 0, 0], ["Y", "2b", 0.5, 0, 0.2129], ["Cu", "2a", 0, 0, 0.7813], ["Sn", "2a", 0, 0, 0.364], ["Sn", "2a", 0, 0, 0.645], ["Sn", "2b", 0.5, 0, 0.5426], ["Sn", "2b", 0.5, 0, 0.8629]], "relaxed_in": "r²SCAN", "starting_structure": "a guess, made by putting other elements into another crystal's structure, and relaxing or resizing it with learned potentials"}, "ground_state": {"method": "r²SCAN", "program": "dft", "energy_above_hull_meV_per_atom": 50, "magnetic_order": "none"}, "notes_on_the_results": {"notes": ["At Cu, a coarser mesh of k-points changes the gradient by 16%.", "By Löwdin's projections, Cu's d orbitals hold 9.74 electrons, and dxy + dx²−y² − (dxz + dyz)/2 − dz² is 0.00, with z along the axis of Vzz. These counts move charge from anions to cations, so they compare only between sites with like neighbours, and to about 0.03 electron. A positive imbalance makes Vzz more positive, but uneven p orbitals, which aren't counted, often outweigh it.", "At Y1, Y2, Sn1, Sn2, Sn3 and Sn4, a coarser mesh of k-points may change the gradient by up to a quarter, or by 0.04 × 10²¹ V/m² where it is small.", "Where the asymmetry is near 1, Vzz's sign and axis say little."]}, "run_times": {"this_property": ["r²SCAN single point with electric field gradients, 2 runs (7 atoms): 17 s (1,152 k-points) and 45 s (2,560 k-points) on 16 vCPUs (Intel Xeon).", "r²SCAN single point (7 atoms, 540 k-points): 39 s on 4 vCPUs (AMD EPYC).", "Together these used 19 vCPU-minutes."]}}